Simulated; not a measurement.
{"property": "capture of carriers at a defect's level", "host": "α-Al₂O₃", "formula": "Al2O3", "space_group": "R-3c", "defect": "F on a site of O next to Hf on a site of Al", "symbol": "F_O–Hf_Al", "level": "(+2/+1)", "method": "Every value is calculated by DFT, and not measured, in our plane-wave PAW DFT code. Each is under its method's name: the screened hybrid HSE06; DD-r²SCAN, which is r²SCAN with a share of 1/ε∞ = 0.322 of unscreened exact exchange; the middle-range hybrid HISS; or plain r²SCAN, whose gap is too narrow. The cell has 190 sites, on r²SCAN's lattice, with one mean-value k-point and smooth cutoffs centred on 510 eV (HSE06 and HISS) and 570 eV (DD-r²SCAN and r²SCAN). Each charge's start came from a search of many sites, shapes and spins in r²SCAN and HSE06, on an earlier build. HSE06 relaxed those starts. To find two states that a downhill path joins, one charge's structure is then given the other charge and relaxed. Each method relaxed both states at those spins, and followed each along the line through the minima, with closed shells kept unpolarised. Lower electronic states were searched for at both minima's structures, and not at the other points. The points take a looser SCF tolerance than the default, which moved a test's energy by under 0.2 meV. Where the carrier leaves its orbital on the defect, the difference of the two curves is extended as a straight line. Levels have Kumagai and Oba's correction (Phys. Rev. B 89, 195205), and count from that method's own band edges. The ions beyond the cell are added, as a second vibration that a point charge displaces, to the relaxation energies, Huang–Rhys factors, light, barriers and cross-sections. Cross-sections follow Alkauskas, Yan and Van de Walle (Phys. Rev. B 90, 075202), on each method's anharmonic curves. All take HSE06's electron–phonon coupling with the bands within 26 meV of the edge, uncorrected for the cell's charge, and a point charge's Sommerfeld factor at HSE06's harmonic mean mass. That analysis is by our own code. There is no spin–orbit coupling, dispersion term, vibrational entropy or narrowing of the gap by vibrations.", "lab_check": {"result": "This kind missed most of the marks that were set before it was compared with measurements. Only its levels passed. The figures are HSE06's, mostly for Si, Ge and GaN, and no gate oxide or silicon nitride was checked.", "levels": "Passed in HSE06 and DD-r²SCAN, and missed in the other two. 55 of 57 were found, and missed by 0.13 eV on average (10% of the gap), and by up to 0.67. DD-r²SCAN's missed by 0.13, HISS's by 0.18 and r²SCAN's by 0.28. Differences within a host missed by 0.14 eV, which is 90% of their mean size, though those over 0.2 eV had the right sign in 93% of pairs. The only three in oxides (Ga₂O₃ and ZnO) were all about 0.4 eV too shallow (34 to 71% of their depth). HSE06's gaps of GaN and AlN are 8% too narrow, and the other hybrids' 5 to 16% too wide. Oxides' gaps may be further off.", "relaxation_energies": "Missed. 20 were too large by 0.17 eV on average (53% of the measured mean), as an offset and not a factor, and the other hybrids' were larger still. In GaN about 0.07 eV of that comes from how the measured ones are defined. Changes within a host were good to 28%, and those over 0.1 eV had the right sign in 96% of pairs. Ten phonon energies were 37% too low, largely as they leave out the ions beyond the cell.", "light": "Missed. All 16 energies were too low, by 0.45 eV on average (17%; DD-r²SCAN's missed by 12% and HISS's by 11%) and by up to 1.3 in ZnO, though changes over 0.2 eV within a host all had the right sign. Ten widths in GaN were within 11% on average, but their order was unreliable.", "cross_sections": "Missed badly. 30 of 44 got a value. The 16 that release under three times their relaxation energy were off by a median factor of 10, and by up to 10⁵. The other 14 were off by a median factor of about 6,000, and by up to 10¹⁰ or more, nearly all too low, as were all 7 at attractive centres.", "barriers": "Missed. The cross-sections' own had a value for only 11, which missed by 0.02 eV on average, or as much as their size. Of the 16 classical barriers on the curves, 8 were under 0.1 eV, and the rest were 0.12 to 2.3 eV. So a high barrier or a small cross-section here doesn't show that the real capture is slow."}, "known_error": "A random sample, of 69 levels of 25 defects, was repeated in HSE06 in a cell about twice as large, at one k-point. In gaps over 2 eV the levels moved by 0.3% of the gap on average, the relaxation energies by 1.5% of their mean and the barriers by 5% of theirs. In narrower gaps those were 1.3%, 7% and 27%, the last mostly in a few cases. Cross-sections typically moved under twofold, but at worst by over 10⁵ (in Ge). By the later, fuller set of those repeats, about one in nine distances between the minima, and one in seven Huang–Rhys factors, moved by 10% or more. Searching 26 crossings in all coordinates changed their barriers by about 20% of their mean, and lowered 5 by over 0.1 eV. In a small cell, VASP's HSE06 repeated 172 sums of the two relaxation energies to 0.3% of their mean in the wider gaps, and to 0.5% in the narrower. In one more it ended in another electronic state, and was 55% higher. A barrier that rests on an extended curve is rough. Searching 61 defects again, with three times the random moves, found a lower state at 7 of their 183 stable charges (4%).", "definitions": "Q is the mass-weighted distance along the straight line from the higher charge's minimum (x = 0) to the lower's (x = 1). A charge's relaxation energy is its energy at the other's structure above its own minimum. Its phonon energy is from the cell's curvature along Q about that minimum, and its Huang–Rhys factor counts the phonons in its relaxation. A barrier on the curves is the least classical energy at which the two states meet, with the carrier at its band's edge. Tunnelling or a crossing off the line can make a real activation energy far lower, and a repulsive centre's field adds to it. Marcus's is (released − λ)²/4λ, for the mean relaxation energy λ, where the two are within twofold. A capture is inverted if it releases more than the final charge's relaxation energy. Light's energies are vertical ones, between the level and that band's edge. They're given where they lie in the gap and both charges keep the carrier on the defect, and don't show that it glows. A width is at half height, for a Gaussian. It takes one vibration along the line for all those in the cell, and so is narrower than they would give wherever soft and stiff ones both take part. A cross-section is for direct capture by many phonons alone, into one final structure, and is the coefficient over √(3kT/m), with the density-of-states mass. It leaves out capture through excited or hydrogen-like states, other vibrations, Auger capture and light, so a real one can be far larger. The carrier is taken to be in its band, though many oxides trap holes by themselves. A host's atom between the sites, with an empty site beside it, has sometimes just swung aside by about 1 Å, with its bonds whole. A small v is a vacancy.", "notes_with_values_in_HSE06_unless_they_name_another_method": ["Some of these results are doubtful; see the notes after them."], "band_gap_eV": {"HSE06": 8.11, "DD-r²SCAN": 10.15, "HISS": 9.45, "r²SCAN": 7.15}, "level_above_valence_band_eV": {"HSE06": 5.73, "DD-r²SCAN": 6.74, "HISS": 6.4, "r²SCAN": 4.9}, "distance_between_the_minima_u½Å": {"HSE06": 3.24, "DD-r²SCAN": 3.19, "HISS": 2.92, "r²SCAN": 3.47}, "longest_move_of_an_atom_Å": {"HSE06": 0.29, "DD-r²SCAN": 0.29, "HISS": 0.26, "r²SCAN": 0.32}, "part_of_each_relaxation_energy_from_ions_beyond_the_cell_eV": 0.39, "states": [{"charge": 2, "net_spin_μB": 0, "structure_in_HSE06": "One F lies on a 4-fold site of O, with 3 Al at 1.89 to 2.22 Å, 1 Hf at 2.07 Å and 1 O at 2.46 Å. One Hf lies on a 6-fold site of Al, with 5 O at 1.95 to 2.10 Å and 1 F at 2.07 Å. Those two atoms are 2.07 Å apart.", "relaxation_energy_eV": {"HSE06": 1.69, "DD-r²SCAN": 1.74, "HISS": 1.63, "r²SCAN": 1.76}, "phonon_energy_meV": {"HSE06": 33, "DD-r²SCAN": 34, "HISS": 35, "r²SCAN": 31}, "Huang_Rhys_factor": {"HSE06": 43.0, "DD-r²SCAN": 44.0, "HISS": 39.0, "r²SCAN": 47.0}}, {"charge": 1, "net_spin_μB": 1, "structure_in_HSE06": "One F lies 0.41 Å from a 4-fold site of O, with 2 Al at 1.76 to 1.95 Å and 1 Hf at 2.10 Å. One Hf lies on a 6-fold site of Al, with 5 O at 1.99 to 2.12 Å and 1 F at 2.10 Å. Those two atoms are 2.10 Å apart.", "relaxation_energy_eV": {"HSE06": 1.36, "DD-r²SCAN": 1.41, "HISS": 1.37, "r²SCAN": 1.37}, "phonon_energy_meV": {"HSE06": 32, "DD-r²SCAN": 33, "HISS": 33, "r²SCAN": 31}, "Huang_Rhys_factor": {"HSE06": 34.0, "DD-r²SCAN": 35.0, "HISS": 33.0, "r²SCAN": 35.0}}], "electron_capture": {"reaction": "F_O–Hf_Al(+2) + e⁻ → F_O–Hf_Al(+1)", "centre": "attractive", "energy_released_eV": {"HSE06": 2.38, "DD-r²SCAN": 3.41, "HISS": 3.05, "r²SCAN": 2.25}, "barrier_rests_on_an_extended_curve_in": "HSE06, DD-r²SCAN, HISS and r²SCAN", "Marcus's_barrier_eV": {"HSE06": 0.12, "DD-r²SCAN": 0.54, "HISS": 0.4, "r²SCAN": 0.07}, "emitted_light_eV": {"HSE06": 1.03, "DD-r²SCAN": 2.0, "HISS": 1.68, "r²SCAN": 0.88}, "absorbed_light_that_frees_the_carrier_eV": {"HSE06": 4.07, "DD-r²SCAN": 5.15, "HISS": 4.68, "r²SCAN": 4.01}, "doubts_on_the_cross_section": "With the coupling at F_O–Hf_Al(+2) instead, HSE06 gives 2e-16 cm², though that coupling may be another orbital's. An attractive centre often captures much faster through its hydrogen-like states.", "direct_multiphonon_cross_section_at_300_K_cm²": {"HSE06": 1e-14, "DD-r²SCAN": 3.6e-19, "HISS": 1.5e-17, "r²SCAN": 4.3e-14}, "its_range_among_the_hybrids_in_decades": 4.4, "in_HSE06": {"coupling_eV_per_u½Å": 0.057, "coupling_taken_at": "F_O–Hf_Al(+1)", "Sommerfeld_factor_at_300_K": 20.0, "coefficient_at_300_K_cm³_per_s": 2e-07, "cross_section_cm²": {"150 K": 1e-14, "450 K": 1.4e-14}, "its_activation_energy_near_300_K_eV": 0.01}}, "hole_capture": {"reaction": "F_O–Hf_Al(+1) + h⁺ → F_O–Hf_Al(+2)", "centre": "repulsive", "energy_released_eV": {"HSE06": 5.73, "DD-r²SCAN": 6.74, "HISS": 6.4, "r²SCAN": 4.9}, "barrier_on_the_curves_eV": {"HSE06": "over 2.5", "DD-r²SCAN": "over 2.5", "HISS": "over 2.5"}, "Marcus's_barrier_eV": {"HSE06": "over 2.5", "DD-r²SCAN": "over 2.5", "HISS": "over 2.5", "r²SCAN": 1.77}, "emitted_light_eV": {"HSE06": 4.04, "DD-r²SCAN": 5.0, "HISS": 4.77, "r²SCAN": 3.14}, "its_width_at_0_K_eV": {"HSE06": 0.68, "DD-r²SCAN": 0.7, "HISS": 0.69, "r²SCAN": 0.68}, "absorbed_light_that_frees_the_carrier_eV": {"HSE06": 7.09, "DD-r²SCAN": 8.14, "HISS": 7.76, "r²SCAN": 6.27}, "doubts_on_the_cross_section": "In HSE06 the capture releases over three times its relaxation energy, where one vibration gives far too little, and other routes usually take over.", "direct_multiphonon_cross_section_at_300_K_cm²": {"HSE06": "under 1e-24", "DD-r²SCAN": "under 1e-24", "HISS": "under 1e-24", "r²SCAN": "under 1e-24"}, "in_HSE06": {"coupling_eV_per_u½Å": 0.011, "coupling_taken_at": "F_O–Hf_Al(+1)", "Sommerfeld_factor_at_300_K": 0.0013}}, "agreement_between_methods": {"the_level_lies": {"in the gap's upper half": "HSE06, DD-r²SCAN, HISS and r²SCAN"}, "the_lower_barrier_on_the_curves_is": {"the electron's": "HSE06, DD-r²SCAN, HISS and r²SCAN"}, "the_electron's_capture_is": {"inverted": "HSE06, DD-r²SCAN, HISS and r²SCAN"}, "the_hole's_capture_is": {"inverted": "HSE06, DD-r²SCAN, HISS and r²SCAN"}, "range_of_λ_among_the_hybrids_as_percent_of_its_mean": 5}, "atoms_in_HSE06": {"orbital_that_takes_the_carrier": "By Löwdin's projections at x = 0.5 and one k-point, which can make like atoms differ, it has 77% on Hf1 (mostly d), and 0% on the half of the atoms that is furthest from the defect.", "bonds_and_near_distances_that_change_most_Å_from_+2_to_+1": ["Al3–F1 2.225 → 2.453", "Al2–F1 2.113 → 1.953", "Al1–F1 1.892 → 1.764", "O3–Hf1 2.000 → 2.121", "O2–Hf1 1.961 → 2.075", "O5–Al4 2.067 → 1.962"], "columns": "atom | place at x = 0, in Å from the defect's middle | move to x = 1, in Å | moments at x = 0 and 1, in μB | Bader charges likewise", "nearest_atoms": ["F1 | -0.46 -0.83 0.42 | 0.06 -0.06 0.28 | 0.00 0.07 | -0.90 -0.93", "Hf1 | 0.46 0.83 -0.42 | -0.15 -0.10 -0.01 | 0.00 0.56 | 2.75 2.25", "Al1 | 0.51 -2.17 1.34 | 0.04 -0.04 0.05 | 0.00 0.01 | 2.59 2.59", "O1 | -0.42 2.36 0.42 | 0.00 0.02 -0.01 | 0.00 0.01 | -1.58 -1.61", "O2 | 2.21 0.61 0.43 | -0.02 -0.05 0.01 | 0.00 0.03 | -1.58 -1.64", "O3 | 1.13 2.08 -1.83 | -0.02 -0.01 -0.04 | 0.00 0.02 | -1.58 -1.64", "O4 | 1.19 -0.56 -1.82 | 0.00 -0.01 -0.01 | 0.00 0.01 | -1.63 -1.64", "O5 | -1.10 0.67 -1.82 | -0.04 0.07 -0.17 | 0.00 0.06 | -1.63 -1.69", "Al2 | -2.06 -0.68 1.79 | 0.05 -0.03 0.00 | 0.00 0.01 | 2.59 2.59", "Al3 | -2.13 -0.69 -1.04 | 0.07 0.07 -0.04 | 0.00 0.11 | 2.58 2.54", "Al4 | 0.41 0.71 -3.23 | -0.02 0.06 0.01 | 0.00 0.01 | 2.58 2.59"]}, "curves_in_HSE06": {"columns": "x | Q in u½Å | the cell's energy in eV above its own minimum, of F_O–Hf_Al(+2) | of F_O–Hf_Al(+1). Brackets mark a point that the curve leaves out, as one charge's electrons are changing their state there or before it, and a dash one that wasn't obtained.", "points": ["-1.32 | -4.28 | 2.625 | –", "-0.99 | -3.20 | 1.416 | –", "-0.66 | -2.14 | 0.611 | –", "-0.33 | -1.06 | 0.146 | (1.525)", "0.00 | 0.00 | 0.000 | (0.960)", "0.25 | 0.81 | 0.083 | 0.584", "0.50 | 1.62 | 0.327 | 0.278", "0.75 | 2.43 | 0.732 | 0.075", "1.00 | 3.24 | 1.295 | 0.000", "1.35 | 4.37 | 2.349 | 0.166", "1.66 | 5.36 | 3.536 | 0.618", "1.97 | 6.38 | 5.016 | 1.412", "2.30 | 7.43 | 6.835 | 2.608"]}, "host_crystal": {"primitive_cell_Å": ["-4.7596 0.0000 0.0000", "2.3798 -4.1219 0.0000", "-2.3798 1.3740 4.3321"], "supercell_matrix": [[-2, -3, -1], [0, 2, -1], [3, 0, -1]], "nearest_image_Å": 12.7, "means_over_directions_in_r²SCAN": {"optical_permittivity": 3.1, "static_permittivity": 10.1, "mean_longitudinal_optical_phonon_meV": 108}, "masses_of_one_band_and_valley_in_HSE06": {"electron": {"density_of_states": 0.38, "harmonic_mean": 0.38}, "hole": {"density_of_states": 2.1, "harmonic_mean": 0.9}}}, "notes_on_the_results": {"notes_with_values_in_HSE06_unless_they_name_another_method": ["This F_O–Hf_Al(+2) lies 0.27 eV above the lowest that was found at that charge, and so is metastable. The level between the two charges' lowest states is at 6.00 eV from the valence band's edge.", "In the search for starts this pair at +2 lay above its separated parts at every Fermi level, so there it isn't bound, and would last only while they can't move.", "In HSE06, DD-r²SCAN, HISS and r²SCAN the carrier changes its orbital on the defect between the minima. The curves keep to one orbital, so barriers beyond that change are less sure."]}, "run_times": ["HSE06 relaxation and search for lower electronic states in our DFT code, 4 runs (190 atoms): 19 to 47 s each on one H100.", "HSE06 in our DFT code: both charges' relaxations, the points of both curves, and the searches for lower electronic states (190 atoms): 178 s on one H100.", "HSE06 relaxation of the perfect supercell, and band edges in the primitive cell, in our DFT code (190 atoms): 22 s on one H200.", "HSE06 electron–phonon couplings with the band edges in our DFT code (190 atoms): 108 s on one H100.", "DD-r²SCAN in our DFT code: both charges' relaxations, the points of both curves, and the searches for lower electronic states (190 atoms): 275 s on one H100.", "DD-r²SCAN relaxation of the perfect supercell, and band edges in the primitive cell, in our DFT code (190 atoms): 15 s on one H100.", "HISS in our DFT code: both charges' relaxations, the points of both curves, and the searches for lower electronic states (190 atoms): 248 s on one H100.", "HISS relaxation of the perfect supercell, and band edges in the primitive cell, in our DFT code (190 atoms): 28 s on one H200.", "r²SCAN in our DFT code: both charges' relaxations, the points of both curves, and the searches for lower electronic states (190 atoms): 803 s on 32 vCPUs (Intel Xeon 6975P-C).", "r²SCAN relaxation of the perfect supercell, and band edges in the primitive cell, in our DFT code (190 atoms): 20 s on 32 vCPUs (Intel Xeon)."]}